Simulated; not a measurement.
{"formula": "AuBe", "space_group": "P2_13", "property": "plasma frequency and Fermi velocity", "method": {"name": "r²SCAN", "program": "The DFT code and BoltzTraP2 26.3.1", "known_error": "In our tests on 28 metals, its plasma frequencies missed the measured ones by 13% in the median and were mostly too high, most of all in the magnets Fe and FeSn, at 1.7 and 2.6 times the measured."}, "notes": ["BoltzTraP2 interpolated the bands from 295 irreducible k-points. The sums over the Fermi surface are at 300 K, without spin–orbit coupling. The plasma frequency is Drude's, unscreened. All electrons are taken to have one mean free path λ, which isn't calculated. Correlations that make electrons heavier are left out."], "caution": "The crystal's structure or ground state is in some doubt; see the notes after the results.", "values": {"plasma_frequency_eV": 5.27, "rms_fermi_velocity_1e5_m_per_s": 6.98, "resistivity_times_mean_free_path_1e-16_ohm_m2": 13.6}, "structure": {"cell": {"a": 4.687}, "sites": [["Au", "4a", 0.0956, 0.0956, 0.0956], ["Be", "4a", 0.4039, 0.4039, 0.4039]], "relaxed_in": "r²SCAN", "starting_structure": "a measured one from the Crystallography Open Database"}, "ground_state": {"method": "r²SCAN", "program": "dft", "energy_above_hull_meV_per_atom": 0, "magnetic_order": "none"}, "notes_on_the_results": {"notes": ["On their own k-mesh, these sums have 0.28 states per eV and atom at the Fermi level.", "The remaining notes are on the crystal's structure and ground state.", "Learned potentials relaxed some other structures of this formula and put them higher, and DFT didn't calculate them, so one may still be lower."]}, "run_times": {"this_property": ["r²SCAN single point with band energies, 2 runs (8 atoms, 432 k-points): 8 s (bands at 48 k-points) and 10 s (bands at 121 k-points) on 4 vCPUs (AMD EPYC).", "r²SCAN single point with band energies, 3 runs (8 atoms, 432 k-points): from 9 s to 11 s (both of those: bands at 320 k-points) on 16 vCPUs (AMD EPYC), summing to 30 s.", "BoltzTraP2, band interpolation and Boltzmann transport, 3 runs (8 atoms, 4 bands): from 9 s (48 irreducible k-points) to 12 s (295 irreducible k-points) on 4 vCPUs (AMD EPYC), summing to 31 s.", "Together these used 11 vCPU-minutes."]}}